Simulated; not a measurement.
{"formula": "BaLaAuTe3", "space_group": "Pnma", "property": "Bader charges", "method": {"name": "r²SCAN+rVV10, with Bader's analysis of the density", "program": "our DFT code", "known_error": "In our tests on over 100 crystals, our DFT code's and VASP's mean charges of an element differed by 0.01 e in the median, and by about 0.3 e at most, in perchlorates, where our DFT code's match a calculation with all the electrons."}, "notes": ["Sites are numbered by element in the order of the structure's list, and are given only where an element's atoms differ by 0.05 e or more.", "A Bader charge is not an oxidation state: in a salt it's usually smaller, and in an alloy it also counts how the atoms share the space.", "Our own script averages the atoms' charges, and gives any maximum of the density on a bond between two like atoms of a non-metal or metalloid to those atoms.", "The values leave out spin–orbit coupling.", "The remaining notes are on the crystal's structure and ground state.", "Without spin–orbit coupling, a narrow gap in r²SCAN+rVV10 of a compound of Sb, Te, Hg or Tl can be too wide as well as too narrow.", "With spin–orbit coupling a gap in r²SCAN+rVV10 is usually too narrow, so it needn't be nearer the real one than the gap without."], "caution": "The crystal's structure or ground state is in some doubt; see the notes after the results.", "values": {"mean_charges_e": {"Ba": 1.4, "La": 1.74, "Au": -0.51, "Te": -0.88}, "charges_of_unlike_sites_e": {"Te1": -1.16, "Te2": -0.55, "Te3": -0.91}, "mean_basin_volumes_Å3": {"Ba": 27.5, "La": 23.1, "Au": 27.4, "Te": 39.6}}, "structure": {"cell": {"a": 13.246, "b": 4.656, "c": 12.771}, "sites": [["Ba", "4c", 0.196, 0.25, 0.0214], ["La", "4c", 0.0177, 0.25, 0.3234], ["Au", "4c", 0.2995, 0.25, 0.7591], ["Te", "4c", 0.1105, 0.25, 0.5596], ["Te", "4c", 0.291, 0.25, 0.3087], ["Te", "4c", 0.4703, 0.25, 0.6412]], "relaxed_in": "r²SCAN+rVV10", "starting_structure": "a calculated one from the Open Quantum Materials Database"}, "ground_state": {"method": "r²SCAN+rVV10", "program": "our DFT code", "energy_above_hull_meV_per_atom": 6, "magnetic_order": "none"}, "notes_on_the_results": {"notes": ["The remaining notes are on the crystal's structure and ground state.", "The crystal lies 6 meV per atom above another structure of this formula, one from OQMD in space group Pnma too but with its atoms arranged differently.", "The ground state's band edges weren't searched for again with spin–orbit coupling, so its gap with that may be too wide."]}, "run_times": {"this_property": ["Our DFT code, r²SCAN+rVV10 single point with Bader charges (24 atoms, 48 k-points): 32 s on 16 vCPUs (AMD EPYC)."]}}